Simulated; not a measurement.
{"formula": "LaIr2SnP", "space_group": "P4/nmm", "property": "Bader charges", "method": {"name": "r²SCAN, with Bader's analysis of the density", "program": "our DFT code", "known_error": "In our tests on over 100 crystals, our DFT code's and VASP's mean charges of an element differed by 0.01 e in the median, and by about 0.3 e at most, in perchlorates, where our DFT code's match a calculation with all the electrons."}, "notes": ["Sites are numbered by element in the order of the structure's list, and are given only where an element's atoms differ by 0.05 e or more.", "A Bader charge is not an oxidation state: in a salt it's usually smaller, and in an alloy it also counts how the atoms share the space.", "Our own script averages the atoms' charges, and gives any maximum of the density on a bond between two like atoms of a non-metal or metalloid to those atoms.", "Electrons between the atoms, as in an electride, count as an atom's unless the density has a maximum there.", "The values leave out spin–orbit coupling."], "structure": {"origin_choice": 2, "cell": {"a": 4.165, "c": 10.934}, "sites": [["La", "2c", 0.25, 0.25, 0.2337], ["Ir", "2a", 0.75, 0.25, 0], ["Ir", "2c", 0.25, 0.25, 0.6697], ["Sn", "2b", 0.75, 0.25, 0.5], ["P", "2c", 0.25, 0.25, 0.8774]], "relaxed_in": "r²SCAN", "starting_structure": "a calculated one from the Open Quantum Materials Database"}, "values": {"mean_charges_e": {"La": 1.61, "Ir": -0.86, "Sn": 0.3, "P": -0.19}, "charges_of_unlike_sites_e": {"Ir1": -0.46, "Ir2": -1.27}, "mean_basin_volumes_Å3": {"La": 19.5, "Ir": 20.9, "Sn": 19.2, "P": 14.3}}, "ground_state": {"method": "r²SCAN", "program": "our DFT code", "energy_above_hull_meV_per_atom": 32, "magnetic_order": "none"}, "run_times": {"this_property": ["Our DFT code, r²SCAN single point with Bader charges (10 atoms, 432 k-points): 39 s on 4 vCPUs (Intel Xeon)."]}}